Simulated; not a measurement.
{"formula": "CsNa2Be6(BO3)5", "space_group": "C2", "property": "Seebeck coefficient against doping and temperature", "of": {"carriers": "electrons"}, "method": {"name": "Boltzmann equation at a constant relaxation time, on HSE06's bands with spin–orbit coupling, as our own script fitted them to its levels and r²SCAN's", "program": "The DFT code and BoltzTraP2 26.3.1", "known_error": "In our only tests with gaps over 1 eV in r²SCAN, on three oxides and TiCoSb, whose gaps reach 2.2 eV, it fell short of all 14 measured coefficients, typically by a third. Our checks add no k-points between the lines that a note describes, so a value can occasionally be off by several times what they show, above all where many bands cross near an edge, as in a supercell."}, "notes": ["Each mass is that of one parabolic band with as many electrons and the same conductivity or Seebeck coefficient.", "The values without an axis are for grains of all orientations side by side. In so low a symmetry the axes are the conductivity's principal ones, which are found anew at each doping and temperature.", "While one sign of carrier conducts, the coefficient depends on how the relaxation time changes with energy, and not on its length. The second set of values has scattering in proportion to the density of states, which in doped crystals missed measurements by more, nearly always falling short, and sometimes had the wrong sign.", "The highest power factor is sought among the dopings of 10¹⁷ to 10²¹ per cm³ that give the coefficient the carriers' own sign, and leave the Fermi level within 0.5 eV of the gap.", "Doping only moves the Fermi level in the static crystal's bands, which is crude at 10²¹ per cm³. Phonon drag and polarons are left out, and whether the crystal can be so doped or so heated isn't calculated.", "The remaining notes are on the crystal's structure and ground state.", "The gap in r²SCAN is typically 20 to 30% too narrow, by our tests."], "caution": "Some of these results are doubtful; see the notes after them.", "structure": {"cell": {"a": 13.872, "b": 4.418, "c": 10.848, "beta": 103.19}, "sites": [["Cs", "2a", 0, 0.0036, 0], ["Na", "4c", 0.1859, 0.4817, 0.5412], ["Be", "4c", 0.0125, 0.4754, 0.6346], ["Be", "4c", 0.1423, 0.975, 0.7017], ["Be", "4c", 0.2426, 0.4783, 0.0777], ["B", "2b", 0, 0.9692, 0.5], ["B", "4c", 0.1619, 0.4763, 0.8357], ["B", "4c", 0.1661, 0.4908, 0.2758], ["O", "2b", 0, 0.2784, 0.5], ["O", "4c", 0.0538, 0.8116, 0.6011], ["O", "4c", 0.0886, 0.4959, 0.3325], ["O", "4c", 0.1096, 0.3217, 0.7313], ["O", "4c", 0.1553, 0.4941, 0.1478], ["O", "4c", 0.1636, 0.7857, 0.8346], ["O", "4c", 0.2116, 0.3196, 0.9394], ["O", "4c", 0.2386, 0.9826, 0.6422]], "relaxed_in": "r²SCAN", "starting_structure": "a measured one from the Crystallography Open Database"}, "values": {"net_doping_per_cm3": [1e+18, 1e+19, 1e+20, 1e+21], "seebeck_coefficient_microvolt_per_K": {"300 K": [-421, -229, -77, null], "600 K": [-511, -314, -135, null], "900 K": [-561, -364, -176, null]}, "seebeck_coefficient_with_scattering_by_density_of_states_microvolt_per_K": {"300 K": [-376, -188, -51, null], "600 K": [-464, -269, -97, null], "900 K": [-513, -316, -132, null]}, "seebeck_coefficient_by_axis_microvolt_per_K": {"best conducting": {"300 K": [-422, -230, -78, null], "600 K": [-513, -317, -139, null], "900 K": [-568, -371, -185, null]}, "second": {"300 K": [-420, -228, -76, null], "600 K": [-508, -312, -134, null], "900 K": [-562, -365, -178, null]}, "third": {"300 K": [-421, -229, -76, null], "600 K": [-510, -314, -131, null], "900 K": [-552, -355, -163, null]}}, "conductivity_over_relaxation_time_1e18_per_ohm_m_s": {"300 K": [0.049, 0.49, 4.7, null], "600 K": [0.048, 0.47, 4.6, null], "900 K": [0.046, 0.46, 4.4, null]}, "conductivity_over_relaxation_time_by_axis_1e18_per_ohm_m_s": {"best conducting": {"300 K": [0.055, 0.55, 5.4, null], "600 K": [0.054, 0.54, 5.3, null], "900 K": [0.053, 0.53, 5.2, null]}, "second": {"300 K": [0.047, 0.46, 4.4, null], "600 K": [0.045, 0.45, 4.3, null], "900 K": [0.043, 0.42, 4.1, null]}, "third": {"300 K": [0.045, 0.45, 4.3, null], "600 K": [0.044, 0.43, 4.2, null], "900 K": [0.041, 0.41, 3.9, null]}}, "fermi_level_above_the_conduction_band_bottom_eV": {"300 K": [-0.06, 0.01, 0.13, null], "600 K": [-0.18, -0.05, 0.11, null], "900 K": [-0.32, -0.13, 0.08, null]}, "conductivity_mass_in_electron_masses": {"300 K": [0.58, 0.58, 0.6, null], "600 K": [0.59, 0.59, 0.61, null], "900 K": [0.62, 0.62, 0.64, null]}, "seebeck_mass_in_electron_masses": {"300 K": [0.57, 0.57, 0.57, null], "600 K": [0.57, 0.57, 0.57, null], "900 K": [0.56, 0.56, 0.56, null]}, "highest_power_factor_over_relaxation_time_1e10_W_per_m_K2_s": {"300 K": 3.2, "600 K": 8.4, "900 K": 14}, "doping_at_that_power_factor_per_cm3": {"300 K": 4e+19, "600 K": 9e+19, "900 K": 1e+20}, "seebeck_coefficient_at_that_power_factor_microvolt_per_K": {"300 K": -131, "600 K": -141, "900 K": -151}, "gap_of_these_bands_eV": 6.19}, "ground_state": {"method": "r²SCAN", "program": "dft", "energy_above_hull_meV_per_atom": 7, "magnetic_order": "none"}, "notes_on_the_results": {"notes": ["The bands are r²SCAN's, corrected by a fit to HSE06's own levels at 37 k-points. Near the edges the fit misses a point that is left out of it by about 5 meV, on average.", "The bands have a gap of 6.19 eV, against a gap of 5.01 eV in r²SCAN with spin–orbit coupling.", "Within 0.3 eV of their bottom, the conduction bands have minima at Γ (one valley).", "The sums count the calculated bands' states within 1.2 eV of the band edges, with BoltzTraP2's limit on the Fermi function's argument (fd._FD_XMAX) set to 60. For the second set, our script finds the mean squared velocity at each energy in bins of 0.005 meV, on up to eight randomly shifted k-meshes.", "BoltzTraP2 interpolated the bands from 370 k-points that symmetry leaves distinct, and misses further points near the edges by about 1 meV. The crystal's lattice planes lie up to 10.6 Å apart, so each k-point near a band edge was put on a line of 12 across the zone, at right angles to those planes. As a check, the sums were repeated with lines of half as many, and with a Fourier series that is smoother from one line to the next, each time with other random shifts. That changes the given tables of Seebeck coefficients and conductivities by 1% or less, with a coefficient's size taken as at least 86 μV/K and at most 500.", "A null Seebeck coefficient at one doping is where the Fermi level would lie over 0.5 eV beyond the gap, which wasn't calculated."]}, "run_times": {"this_property": ["r²SCAN+SOC single point with band energies, 4 runs (29 atoms, 30 k-points): from 17 s (bands at 7 k-points) to 49 s (bands at 65 k-points) on 16 vCPUs (AMD EPYC), summing to 2.3 min.", "Gaussian-process model of a hybrid's correction to the bands, 3 runs: 1 to 3 s each on 4 vCPUs (Intel Xeon), summing to 6 s.", "HSE06+SOC single point with band energies, 3 runs (29 atoms, 16 k-points, light settings): from 63 s to 2.8 min (both of those: bands at 9 k-points) on 32 vCPUs (AMD EPYC), summing to 6.0 min.", "r²SCAN+SOC single point with band energies, 3 runs (29 atoms, 30 k-points): from 93 s (bands at 92 k-points) to 3.7 min (bands at 91 k-points) on 16 vCPUs (Intel Xeon), summing to 8.5 min.", "BoltzTraP2, band interpolation and Boltzmann transport, 3 runs (29 atoms, 22 bands): from 24 s (232 irreducible k-points) to 29 s (370 irreducible k-points) on 4 vCPUs (AMD EPYC), summing to 79 s.", "BoltzTraP2, band interpolation and search for valleys (29 atoms, 22 bands, 102 irreducible k-points): 3 s on 4 vCPUs (AMD EPYC).", "Together these used 6.2 vCPU-hours."]}}